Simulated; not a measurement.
{"formula": "CaLu2O4", "space_group": "Pnma", "property": "point defect", "of": {"defect": "interstitial Lu"}, "method": {"name": "HSE06 supercell at one k-point, with the atoms held where r²SCAN left them after a search in PBEsol, and corrected for its size", "program": "VASP 6.6.1, with our DFT code for the band gap and the permittivities, and pydefect 0.10.1 for the correction", "known_error": "This sort of defect wasn't checked systematically, but donors' levels deeper than 0.1 eV were 0.3 eV from measured ones on average, and anion vacancies' 0.5 eV."}, "notes": ["Charges from +3 to −1 were calculated, in a supercell of 84 atoms whose images lie 9.7 Å apart. There, at one mean-value k-point, away from Γ, VASP relaxed 15 defect structures with PBEsol, and then, with r²SCAN, the best at each charge that the defect held. A relaxation stops, often at its first step in the second functional, once it is predicted to gain under 4 meV more in the first or 8 meV in the second, and that gain is counted. One that runs out of steps may have up to 50 meV left. The size correction (after Kumagai and Oba) uses a static permittivity of 18 to 48 by axis.", "Each charge's spin was chosen at a k-point that splits degenerate levels, and in PBEsol unless another came close there, so a higher one may be the true one. Only its likeliest places were calculated, so a lower one may have been missed. Only the nearest neighbours are listed, so longer bonds may be left out.", "The remaining notes are on the crystal's structure and ground state.", "The gap in r²SCAN is typically 20 to 30% too narrow, by our tests."], "caution": "Some of these results are doubtful; see the notes after them.", "structure": {"cell": {"a": 9.692, "b": 3.285, "c": 11.549}, "sites": [["Ca", "4c", 0.2454, 0.25, 0.1489], ["Lu", "4c", 0.0769, 0.25, 0.8895], ["Lu", "4c", 0.0786, 0.25, 0.3876], ["O", "4c", 0.0781, 0.25, 0.5801], ["O", "4c", 0.2866, 0.25, 0.8185], ["O", "4c", 0.3685, 0.25, 0.5214], ["O", "4c", 0.491, 0.25, 0.2858]], "relaxed_in": "r²SCAN", "starting_structure": "a measured one from the Crystallography Open Database"}, "values": {"host_band_gap_eV": 5.35, "stable_charges": [3, 1, 0], "transition_levels": [{"charges": "+3/+1", "above_valence_band_eV": 4.4, "below_conduction_band_eV": 0.95}, {"charges": "+1/0", "above_valence_band_eV": 4.55, "below_conduction_band_eV": 0.8}]}, "ground_state": {"method": "r²SCAN", "program": "our DFT code", "energy_above_hull_meV_per_atom": 32, "magnetic_order": "none"}, "notes_on_the_results": {"notes": ["VASP then ran HSE06 on five of the defect's structures and on the perfect cell, with the atoms held. Those are the states that were stable in r²SCAN or might become so, and the hybrid hasn't tested any other charge. The valence-band top is the perfect cell's highest level, moved by r²SCAN's step from its k-point to the true top, and the gap of 5.3 eV is HSE06's by our DFT code.", "As the Fermi level rises through the gap, the defect's charge goes from +3 to +1, then 0. (+3/+1) lies 4.40 eV above the valence-band top and 0.95 eV below the conduction-band bottom. It takes more than one electron at once (negative U), and there the charge +2 lies 0.21 eV higher. (+1/0) lies 4.55 eV above the valence-band top and 0.80 eV below the conduction-band bottom. No negative state was found to be stable in the gap.", "Counting from the valence-band top, the study from r²SCAN's energies, in the same gap, has (+3/+2) at 4.30 eV; (+2/0) at 4.41 eV. That study's energy at a charge of +2 isn't plain r²SCAN's, whose self-interaction tends to spread a carrier. The trapped electron's energy is taken from its orbital, as calculated in the same structure without that carrier. Not all of that study's levels are settled.", "At a charge of +3, it has 5 O at 2.05 to 2.21 Å and 1 Ca at 2.50 Å, and one Ca atom has moved 0.8 Å away from it. At a charge of +1, it has 4 O at 2.00 to 2.13 Å, and 2 Lu atoms have moved 0.8 to 0.9 Å away from it. At a charge of 0, with one unpaired electron and 67% of the atoms' spin on three Lu, it has 4 O at 2.02 to 2.12 Å, and 2 Lu atoms have moved 0.9 Å away from it.", "With self-interaction taken out, the study in r²SCAN traps an electron 1.04 eV from the conduction-band bottom, at a charge of +2. Methods can differ by half an eV or more on such a carrier, even on one structure.", "HSE06 often makes so wide a gap too narrow, by a few tenths of an eV or, in the widest, by over 2 eV, so levels may lie further from one edge or both than is given, and one just inside the true gap may be missed."]}, "run_times": {"this_property": ["Our DFT code, r²SCAN single point (28 atoms, 24 k-points): 21 s on 4 vCPUs (Intel Xeon 6975P-C).", "Our DFT code, HSE06 single point (28 atoms, 12 k-points): 70 s on 16 vCPUs (Intel Xeon).", "Our DFT code, r²SCAN single point with band energies (28 atoms, 81 k-points, bands at 4 k-points): 30 s on 4 vCPUs (Intel Xeon 6975P-C).", "Our DFT code, r²SCAN DFPT Γ-point phonons, permittivity and Born charges with their ground state (28 atoms, 24 k-points, further k-points of its own for the field's response): 1.8 min on 16 vCPUs (AMD EPYC).", "pydefect, finite-size charge corrections, 28 runs: 2 to 8 s each on 4 vCPUs, summing to 93 s.", "Its runs, timed or not, include those on the perfect crystal, and the semilocal search for the defect's structures."]}}